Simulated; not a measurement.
{"formula": "LaCoIn", "space_group": "Pnma", "property": "relaxed structure and formation energy", "method": {"name": "r²SCAN", "program": "dft", "known_error": "On magnetic metals in our tests, it missed measured formation enthalpies by 0.08 eV per atom and volumes by 2% on average. Its competing phases and elements may have used any of our builds. Put on one zero, their energies agreed within 0.13 meV per atom in nine of ten, but about one magnetic run in fifty ended in another state."}, "notes": ["The hull is built from a list of measured and predicted phases of these elements, in the same method. Most of those were relaxed by a learned potential and then loosely by DFT, which in a few left the potential's cell as it was.", "In our tests the cohesive energies of 22 transition metals missed by 0.4 eV per atom on average, and a compound carries its elements' errors in proportion.", "The states at the Fermi level are averaged over about 0.1 eV.", "The formation energy is relative to double hcp La, ferromagnetic fcc Co (lower in r²SCAN than its usual form) and tetragonal In.", "r²SCAN puts the magnetic metals Cr, Fe and Co too low in energy beside many of their compounds, so one that has been made can seem unstable, most of all where that element is among its competing phases. In our tests, the formation energies of CoSb, Co₂P, Zr₂Co, HfCo₂, FeGe, FeSi and Cr₃Si lay about 0.1 to 0.2 eV per atom above measured ones, but those of Pt's alloys with Cr or Fe (CrPt₃, FePt, FePt₃ and Fe₃Pt) lay about as far below.", "r²SCAN can give a metal moments that are too large, or that the real one lacks, and can choose the wrong order."], "structure": {"cell": {"a": 7.435, "b": 4.368, "c": 8.541}, "sites": [["La", "4c", 0.0364, 0.25, 0.1735], ["Co", "4c", 0.2664, 0.25, 0.8782], ["In", "4c", 0.1388, 0.25, 0.5599]], "relaxed_in": "r²SCAN", "before_relaxation": {"source": "a guess, made by putting other elements into a known structure and scaling its cell", "space_group": "Pnma", "cell": {"a": 7.343, "b": 4.524, "c": 7.892}, "sites": [["La", "4c", 0.0166, 0.25, 0.1909], ["Co", "4c", 0.2977, 0.25, 0.8996], ["In", "4c", 0.1732, 0.25, 0.5781]]}}, "values": {"formation_energy_eV_per_atom": -0.233, "energy_above_hull_meV_per_atom": 207, "cohesive_energy_eV_per_atom": 3.92, "band_gap_eV": 0.0, "states_at_fermi_level_per_eV_per_atom": 0.4, "unenhanced_sommerfeld_coefficient_mJ_per_K2_per_mol_of_atoms": 0.93, "density_g_per_cm3": 7.49, "volume_Å3_per_atom": 23.12, "magnetic_order": "antiferromagnetic", "kind_of_order_is_decided_in_this_method": true, "net_moment_μB_per_formula_unit": 0.0, "dimensions_of_bonding": 3, "is_polar": false, "nearest_neighbours_Å": {"Co–In": 2.77, "La–Co": 3.05}, "neighbours": {"La": "5 Co (1 at 3.05, 2 at 3.16 and 2 at 3.17 Å), 6 In at 3.39 to 3.57 Å and 4 La (2 at 3.72 and 2 at 3.94 Å)", "Co": "4 In (2 at 2.77, 1 at 2.82 and 1 at 2.88 Å) and 5 La (1 at 3.05, 2 at 3.16 and 2 at 3.17 Å)", "In": "4 Co (2 at 2.77, 1 at 2.82 and 1 at 2.88 Å), 2 In at 3.17 Å and 6 La at 3.39 to 3.57 Å [distorted cuboctahedron]"}, "lowest_mixture_of_other_formulas": [{"formula": "LaIn", "space_group": "I4/mmm", "share_of_atoms": 0.667, "formation_energy_eV_per_atom": -0.66, "structure_is_from": "our own calculations"}, {"formula": "Co", "share_of_atoms": 0.333}], "energy_above_that_mixture_meV_per_atom": 207}, "notes_on_the_results": {"notes": ["DFT reaches this structure both by itself and after a learned potential has taken the relaxation's first steps. No distortion of lower symmetry was looked for, except any that an order of spins or orbitals brings, so the crystal may be unstable against one.", "Another structure of this formula, one from Alexandria in space group C2/m, lies 96 meV per atom below the crystal. That structure has a formation energy of −0.329 eV per atom and 22.5 Å³ per atom, and is listed with 6 atoms in its primitive cell. On its own mesh of k-points, that structure's gap is zero in r²SCAN."]}, "run_times": {"relaxation_and_ground_state": ["The learned potential PET-OMat, first guess at the structure, which DFT may not use (12 atoms): 12 s on 4 vCPUs (Intel Xeon).", "r²SCAN single point, 3 runs (12 atoms): from 11 s (168 k-points, light settings) to 20 s (45 k-points, spin-polarised) on 4 vCPUs (AMD EPYC), summing to 45 s.", "r²SCAN single point, 23 runs (spin-polarised): from 9 s to 56 s (both of those: 12 atoms, 168 k-points, light settings) on 16 vCPUs, summing to 12 min.", "r²SCAN relaxation, 4 runs (12 atoms, spin-polarised): from 19 s (48 k-points, 2 steps) to 88 s (144 k-points, 6 steps) on 16 vCPUs (Intel Xeon), summing to 3.9 min.", "r²SCAN single point with band energies (12 atoms, 320 k-points, bands at 170 k-points, spin-polarised): 2.1 min on 16 vCPUs (Intel Xeon).", "Together these used 4.8 vCPU-hours."]}}